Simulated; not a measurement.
{"formula": "Hf3MnAl3Si2", "space_group": "P-62m", "property": "magnetocrystalline anisotropy and orbital moments", "method": {"name": "r²SCAN with spin–orbit coupling, in the projected form, by second variation, summed by tetrahedra", "program": "dft", "known_error": "On 20 ferromagnetic metals in our tests, given their measured structures and orders, it had the measured easy direction for 16 and the anisotropy constant within a factor of two for 10, but another order can reverse its sign. r²SCAN has no unique form for spins that can tilt. On 60 random magnets with small cells, in the DFT code but with smearing, older PAW data and coarser k-meshes, the spin–orbit part in its multicollinear form, which we trust less, differed from the projected form's by a median of 21%, and had the other sign for 6. In the projected form, second variation came within 10% of self-consistent runs for 56 of the 58 of those that had both."}, "notes": ["With so heavy an element, second variation can be a third off a self-consistent result.", "The anisotropy is for 0 K, and includes the dipolar energy. We haven't tested the orbital moments against measurements.", "The remaining notes are on the crystal's structure and ground state.", "r²SCAN can give a metal moments that are too large, or that the real one lacks, and can choose the wrong order."], "values": {"anisotropy_constant_MJ_per_m3": 0.62, "anisotropy_energy_meV_per_magnetic_atom": 0.57, "easy_axis": "[210]", "hard_axis": "b", "direction_is_clear_of_the_k_point_error": true, "orbital_moments_μB": {"spins along [210]": {"Hf": 0.005, "Mn": 0.019}, "spins along c": {"Hf": -0.019, "Mn": 0.023}}}, "structure": {"cell": {"a": 6.539, "c": 3.947}, "sites": [["Hf", "3f", 0.4144, 0, 0], ["Mn", "1a", 0, 0, 0], ["Al", "3g", 0.7638, 0, 0.5], ["Si", "2d", "1/3", "2/3", 0.5]], "relaxed_in": "r²SCAN", "starting_structure": "a calculated one from the Alexandria database"}, "ground_state": {"method": "r²SCAN", "program": "dft", "energy_above_hull_meV_per_atom": 94, "magnetic_order": "antiferromagnetic"}, "notes_on_the_results": {"notes": ["In the calculated order, spins are opposed in all of the Mn–Mn pairs at 3.95 Å. The real crystal's pattern can be another.", "Spin–orbit coupling is added to the collinear state by second variation. In r²SCAN the spin moments within atomic spheres are Hf ±0.09, Mn ±1.92 μB.", "The easiest direction is [210]. Spins along c cost 0.57 meV per magnetic atom more, and along b, the hardest, 0.65. The barrier between the first two is K = 0.62 MJ/m³, to within about 0.05 from the k-points and how they are summed. The order has less symmetry than the crystal, and this is for the domain whose spins are reversed by the shortest step along [110] and kept by that along b.", "In meV per magnetic atom, the energy along c less that along [210] is made of +0.62 from spin–orbit coupling in second variation with smearing, −0.05 from removing the smearing and +0.00 from the dipolar fields between the atoms (without a sample's shape). Half the change in each element's spin–orbit energy is Hf +0.50, Mn +0.23, Al −0.02, Si +0.01. That splits what two elements cause together equally between them, and would add up to the first part if second order were exact.", "Orbital moments are means over a site's atoms, projected on orthogonalised (Löwdin) atomic orbitals, in second variation, and positive where parallel to the atom's spin.", "The dipolar part is summed over the spin density of the run without spin–orbit coupling. It leaves out each atom's field on itself, taking an atom to be all the points that lie nearest to it.", "In its projected form, r²SCAN sees the spin density only along the direction that is being tested, so a tilt of the spins away from that direction has no exchange field.", "The finest k-mesh has 1,440 points. The directions' energies are summed on it by tetrahedra, which have no smearing but converge more slowly with the k-mesh. The density, the spin and orbital moments and the elements' shares have a Gaussian smearing of 0.1 eV. The PAW data and the cutoff, of 528 eV, are the defaults of the DFT code.", "The remaining notes are on the crystal's structure and ground state.", "Spin–orbit coupling takes the ground state's density of states at the Fermi level from 0.39 to 0.48 per eV per atom."]}, "run_times": {"this_property": ["r²SCAN single point (18 atoms, 180 k-points, spin-polarised): 1.8 min on 8 vCPUs (Intel Xeon).", "NumPy and SciPy, dipolar sum over the spin density: 13 s on 8 vCPUs (Intel Xeon).", "r²SCAN single point with force-theorem magnetic anisotropy, continued from the converged state (18 atoms, 180 k-points, 1,440-point k-mesh for the non-self-consistent bands, spin-polarised): 8.7 min on 8 vCPUs (Intel Xeon).", "Together these used 85 vCPU-minutes."]}}